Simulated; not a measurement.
{"formula": "Ca3Au7Sn2Ge2", "space_group": "Imm2", "property": "Mössbauer parameters", "of": {"nucleus": "197Au"}, "method": {"name": "r²SCAN", "program": "dft", "known_error": "Those of linear gold(I) were 11 to 38% too small, and those of square-planar gold(III) up to 1.9 mm/s off, most of all where the measured one is near zero."}, "notes": ["Spin–orbit coupling is left out, which can move the gradients at and beside Au and Sn. In our tests it moved some heavy elements' by next to nothing, and Bi's in Bi₂Se₃ by over half.", "Where the asymmetry is near 1, the signs and Vzz's axis say little.", "The line was fitted to shifts from −1.47 to +2.45 mm/s, so one outside that range may be further off."], "structure": {"cell": {"a": 4.474, "b": 13.111, "c": 10.081}, "sites": [["Ca", "2a", 0, 0, 0], ["Ca", "4d", 0, 0.3071, 0.031], ["Au", "2a", 0, 0, 0.5315], ["Au", "2b", 0, 0.5, 0.2138], ["Au", "2b", 0, 0.5, 0.8439], ["Au", "4d", 0, 0.1376, 0.7604], ["Au", "4d", 0, 0.3492, 0.6271], ["Sn", "4d", 0, 0.1303, 0.292], ["Ge", "4d", 0, 0.3287, 0.3785]], "relaxed_in": "r²SCAN", "starting_structure": "a calculated one, made by putting other elements into a structure from the Materials Project or the Crystallography Open Database and relaxing it with the learned potential PET-OMat"}, "values": {"sites": {"Au1": {"isomer_shift_mm_per_s": null, "quadrupole_splitting_mm_per_s": 1.58, "Vzz_1e21_V_per_m2": 14.9, "asymmetry": 0.14, "Vzz_axis": "along b"}, "Au2": {"isomer_shift_mm_per_s": null, "quadrupole_splitting_mm_per_s": -1.34, "Vzz_1e21_V_per_m2": -11.3, "asymmetry": 0.87, "Vzz_axis": "along a"}, "Au3": {"isomer_shift_mm_per_s": null, "quadrupole_splitting_mm_per_s": -0.29, "Vzz_1e21_V_per_m2": -2.66, "asymmetry": 0.35, "Vzz_axis": "along a"}, "Au4": {"isomer_shift_mm_per_s": null, "quadrupole_splitting_mm_per_s": 3.03, "Vzz_1e21_V_per_m2": 27.8, "asymmetry": 0.39, "Vzz_axis": "at 79° to its shortest bond (to Ge)"}, "Au5": {"isomer_shift_mm_per_s": null, "quadrupole_splitting_mm_per_s": 2.96, "Vzz_1e21_V_per_m2": 27.4, "asymmetry": 0.32, "Vzz_axis": "at 79° to its shortest bond (to Ge)"}}}, "ground_state": {"method": "r²SCAN", "program": "dft", "energy_above_hull_meV_per_atom": 11, "magnetic_order": "none"}, "notes_on_the_results": {"notes": ["The parameters are for atoms at rest. Velocities are for the γ ray of 77.3 keV. The splitting has the sign of eQVzz, for the ground level's tabulated quadrupole moment Q of +547 mb (Stone, IAEA, INDC(NDS)-0833, 2021). A site's number counts its element's sites in the structure's order.", "At Au1 the isomer shift comes out as +1.22 mm/s.", "At Au2 the isomer shift comes out as +0.98 mm/s.", "At Au3 the isomer shift comes out as +1.83 mm/s.", "At Au4 the isomer shift comes out as +2.72 mm/s.", "At Au5 the isomer shift comes out as +3.90 mm/s.", "By Löwdin's projections in the DFT code, Au1's d orbitals hold 9.71 electrons, and dxy + dx²−y² − (dxz + dyz)/2 − dz² is 0.00, with z along the axis of Vzz; Au4's d orbitals hold 9.66 electrons, and dxy + dx²−y² − (dxz + dyz)/2 − dz² is −0.05, with z along the axis of Vzz; Au5's d orbitals hold 9.66 electrons, and dxy + dx²−y² − (dxz + dyz)/2 − dz² is −0.06, with z along the axis of Vzz. These counts move charge from anions to cations, so they compare only between sites with like neighbours, and to about 0.03 electron. A positive imbalance makes Vzz more positive, but uneven p orbitals, which aren't counted, often outweigh it.", "The isomer shift is against a source in Pt, from the density at the nucleus by a straight line that is fitted to the measured shifts of 12 sites. It misses those by nearly a fifth of their range, so the shift isn't given as a value."]}, "run_times": {"this_property": ["r²SCAN single point with electric field gradients (14 atoms, 675 k-points): 1.9 min on 4 vCPUs (Intel Xeon).", "r²SCAN single point with electric field gradients on a coarser k-mesh as a check (14 atoms, 288 k-points): 1.7 min on 4 vCPUs (Intel Xeon).", "r²SCAN single point (14 atoms, 288 k-points): 32 s on 16 vCPUs (AMD EPYC).", "Together these used 23 vCPU-minutes."]}}